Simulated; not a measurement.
{"formula": "Bi4(P2S6)3", "space_group": "P2_1/c", "property": "refractive index and optical absorption", "method": {"name": "r²SCAN with spin–orbit coupling, by independent particles, with the shift that would give HSE06's gap without the coupling, and without excitons, local fields or phonons", "program": "dft", "known_error": "In our tests it missed 15 measured gaps of compounds of Tl, Pb or Bi by 0.4 eV on average, mostly too low, and eight refractive indices were 4% too high."}, "notes": ["Each transition is smeared by 0.1 eV, which limits how well an onset is placed.", "Local fields would lower the index and the absorption most for light polarised perpendicular to its layers. In our tests on four layered semiconductors, that index less the one within the layers was 0.2 to 0.6 too high, so a large birefringence may be half the real one, and a small one many times too small or of the wrong sign.", "The remaining notes are on the crystal's structure and ground state.", "Without spin–orbit coupling, the gap in r²SCAN+rVV10 of a compound of Pb, Bi or Po can be far wider than the real one, as it is in PbTe and Bi₂Te₃.", "With spin–orbit coupling a gap in r²SCAN+rVV10 is usually too narrow, so it needn't be nearer the real one than the gap without."], "caution": "Some of these results are doubtful; see the notes after them.", "structure": {"cell": {"a": 9.164, "b": 7.197, "c": 21.93, "beta": 112.74}, "sites": [["Bi", "4e", 0.0757, 0.0786, 0.3349], ["Bi", "4e", 0.3899, 0.1952, 0.6488], ["P", "4e", 0.0735, 0.0554, 0.1436], ["P", "4e", 0.2496, 0.671, 0.6866], ["P", "4e", 0.4229, 0.5639, 0.9521], ["S", "4e", 0.1205, 0.1465, 0.0655], ["S", "4e", 0.1422, 0.0585, 0.8792], ["S", "4e", 0.1456, 0.2506, 0.7172], ["S", "4e", 0.1667, 0.6331, 0.1136], ["S", "4e", 0.2055, 0.5869, 0.9554], ["S", "4e", 0.225, 0.7388, 0.2694], ["S", "4e", 0.424, 0.1171, 0.3813], ["S", "4e", 0.4644, 0.5605, 0.7017], ["S", "4e", 0.4739, 0.1889, 0.0514]], "relaxed_in": "r²SCAN+rVV10", "starting_structure": "a guess, made by putting other elements into another crystal's structure, and relaxing or resizing it with learned potentials"}, "values": {"refractive_index_at_long_wavelengths": 2.8, "electronic_permittivity": 7.82, "refractive_index_at_589_nm": 3.24, "refractive_index_at_589_nm_by_polarisation": {"nearly perpendicular to the ab plane": 3.06, "along b": 3.3, "at 3° from a": 3.37}, "birefringence_at_long_wavelengths": 0.197, "birefringence_at_589_nm": 0.312, "abbe_number": null, "onset_of_direct_absorption_at_1_per_μm_eV": 2.18, "onset_above_band_gap_eV": 0.14, "onset_of_direct_absorption_at_10_per_μm_eV": 2.55, "direct_absorption_at_589_nm_per_μm": 0.4, "efficiency_of_an_ideal_solar_cell_0.5_μm_thick_by_direct_absorption_percent": 18.2}, "ground_state": {"method": "r²SCAN+rVV10", "program": "dft", "energy_above_hull_meV_per_atom": 0, "magnetic_order": "none"}, "notes_on_the_results": {"notes": ["Every transition is moved up by 0.47 eV, which without the coupling would make the least direct gap 2.46 eV, as in HSE06. The coupling narrows r²SCAN's least direct gap by 0.42 eV, to 1.57 eV, which the shift makes 2.04 eV. It narrows r²SCAN's band gap by 0.42 eV, and the same change turns the 2.46 eV in HSE06 into 2.04 eV.", "The absorption at 589 nm is rough: near that height above the edge, a sum on this k-mesh without the coupling is up to 40% off the converged absorption. The absorption that is given below without the coupling is the converged one.", "The polarisations' onsets lie close together: their spread, from where one reaches 1 per μm to where all do, is 0.07 eV.", "Up to 9 eV, the mean ε₂, smoothed by 0.1 eV, has peaks of 7.9 at 3.2 eV and 10 at 5.3 eV.", "Light of 589 nm lies above the direct gap, so the index there is the real part of a complex one, which we haven't tested and which can change fast with the wavelength. The mean index rises by 0.5483 from 656 to 486 nm, for an Abbe number of 4.1, which doesn't count, since the crystal absorbs at or near those wavelengths.", "Sunlight (AM1.5G) offers 13.7 mA/cm² above the band gap of 2.04 eV, of which a film 500 nm thick on a mirror, with no reflection at its front, absorbs 11.4. With only the radiative loss of a perfect absorber with that gap, a film's efficiency would be 18.2%.", "Without the coupling, by the same functional and shift, absorption would reach 1 per μm at 2.75 eV, which is 0.29 eV above its band gap of 2.46 eV; the spread between polarisations would be 0.17 eV; the index at 589 nm would be 2.97; a film's efficiency would be 8.1%.", "The remaining notes are on the crystal's structure and ground state.", "The ground state's band edges weren't searched for again with spin–orbit coupling, so its gap with that may be too wide."]}, "run_times": {"this_property": ["r²SCAN single point, 2 runs (56 atoms): 10 s (8 k-points) and 24 s (32 k-points) on 16 vCPUs (AMD EPYC).", "r²SCAN single point with band energies, 3 runs (56 atoms, 8 k-points): from 20 s (bands at 10 k-points) to 36 s (bands at 39 k-points) on 16 vCPUs, summing to 82 s.", "HSE06 single point with band energies (56 atoms, 4 k-points, bands at 6 k-points): 48 s on 32 vCPUs (AMD EPYC).", "r²SCAN+SOC single point with band energies (56 atoms, 8 k-points, with a search for the band edges over many further k-points): 52 s on 16 vCPUs (AMD EPYC).", "r²SCAN+SOC single point with independent-particle optics (56 atoms, 8 k-points, 64-point k-mesh for the optics, 884 bands): 8.5 min on 16 vCPUs (AMD EPYC).", "r²SCAN single point with independent-particle optics, 2 runs (56 atoms, 442 bands): 89 s (18 k-points, k·p interpolation between the k-points) and 1.8 min (8 k-points, 64-point k-mesh for the optics) on 16 vCPUs.", "Together these used 4.3 vCPU-hours."]}}